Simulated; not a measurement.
{"formula": "Ca5Pd4Au", "space_group": "P4/mmm", "property": "Mössbauer parameters", "of": {"nucleus": "197Au"}, "method": {"name": "r²SCAN", "program": "dft", "known_error": "Those of linear gold(I) were 11 to 38% too small, and those of square-planar gold(III) up to 1.9 mm/s off, most of all where the measured one is near zero."}, "notes": ["Spin–orbit coupling is left out, which can move the gradients at and beside Au. In our tests it moved some heavy elements' by next to nothing, and Bi's in Bi₂Se₃ by over half.", "The line was fitted to shifts from −1.47 to +2.45 mm/s, so one outside that range may be further off."], "caution": "Some of these results are doubtful; see the notes after them.", "values": {"sites": {"Au": {"isomer_shift_mm_per_s": null, "quadrupole_splitting_mm_per_s": -0.07}}}, "structure": {"cell": {"a": 3.521, "c": 17.65}, "sites": [["Ca", "1a", 0, 0, 0], ["Ca", "2g", 0, 0, 0.1967], ["Ca", "2g", 0, 0, 0.3938], ["Pd", "2h", 0.5, 0.5, 0.0986], ["Pd", "2h", 0.5, 0.5, 0.2954], ["Au", "1d", 0.5, 0.5, 0.5]], "relaxed_in": "r²SCAN", "starting_structure": "a calculated one from the Alexandria database"}, "ground_state": {"method": "r²SCAN", "program": "dft", "energy_above_hull_meV_per_atom": 19, "magnetic_order": "none"}, "notes_on_the_results": {"notes": ["The parameters are for atoms at rest. Velocities are for the γ ray of 77.3 keV. The splitting has the sign of eQVzz, for the ground level's tabulated quadrupole moment Q of +547 mb (Stone, IAEA, INDC(NDS)-0833, 2021).", "At Au the isomer shift comes out as +6.80 mm/s.", "At Au, a coarser mesh of k-points changes the quadrupole splitting by 0.03 mm/s.", "So its gradient, in 10²¹ V/m², isn't given as a value: Vzz = −0.62 along c and η = 0.", "By Löwdin's projections in the DFT code, Au's d orbitals hold 9.71 electrons, and dxy + dx²−y² − (dxz + dyz)/2 − dz² is 0.00, with z along the axis of Vzz. These counts move charge from anions to cations, so they compare only between sites with like neighbours, and to about 0.03 electron. A positive imbalance makes Vzz more positive, but uneven p orbitals, which aren't counted, often outweigh it.", "The isomer shift is against a source in Pt, from the density at the nucleus by a straight line that is fitted to the measured shifts of 12 sites. It misses those by nearly a fifth of their range, so the shift isn't given as a value."]}, "run_times": {"this_property": ["r²SCAN single point with electric field gradients (10 atoms, 1,944 k-points): 64 s on 4 vCPUs (Intel Xeon).", "r²SCAN single point with electric field gradients on a coarser k-mesh as a check (10 atoms, 900 k-points): 99 s on 4 vCPUs (Intel Xeon).", "r²SCAN single point (10 atoms, 392 k-points): 33 s on 4 vCPUs (AMD EPYC).", "Together these used 13 vCPU-minutes."]}}